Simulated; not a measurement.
{"formula": "PuMg2H7", "space_group": "P4_12_12", "property": "magnetic ground state among collinear orders", "method": {"name": "r²SCAN", "program": "dft", "known_error": "On compounds of Ce, Yb and the actinides in our tests, it told rightly whether a magnet has a net moment or is an antiferromagnet in 29 of 41, and gave moments to 30 of 43 that have no magnetic order."}, "notes": ["The moments are spins alone, and a site's is that within a sphere whose radius is about 0.4 of its atom's shortest bond.", "The values with spin–orbit coupling rest on a further run, with no atom moved and the spins started along c. All the others leave it out. A small change in an actinide's spin doesn't show that the coupling matters little.", "A partly filled 5f shell has several states in r²SCAN, and a calculation can end in one that is up to 0.1 eV per atom above the lowest, with another gap and another ranking of the magnetic orders.", "The moments on plutonium are the spins alone, without the orbital moment, which opposes the spin and is usually as large or larger. The real moments on plutonium, and their order, may be quite different, or they may vanish. With five 5f electrons plutonium's real moment is about 1 μB at most, and with six it is zero, so a larger spin here doesn't mean a larger real moment.", "r²SCAN puts the filled 5f levels of plutonium too high and the empty ones too low, so the real gap may be much wider than r²SCAN's.", "With spin–orbit coupling a gap in r²SCAN is usually too narrow, so it needn't be nearer the real one than the gap without."], "caution": "Some of these results are doubtful; see the notes after them.", "structure": {"cell": {"a": 6.183, "c": 9.191}, "sites": [["Pu", "4a", 0.2345, 0.2345, 0], ["Mg", "8b", 0.03, 0.7402, 0.8998], ["H", "4a", 0.7475, 0.7475, 0], ["H", "8b", 0.0257, 0.9559, 0.3776], ["H", "8b", 0.0643, 0.4219, 0.8249], ["H", "8b", 0.161, 0.6896, 0.4987]], "relaxed_in": "r²SCAN", "starting_structure": "a guess, made by putting other elements into another crystal's structure, and relaxing or resizing it with learned potentials"}, "values": {"magnetic_order": "ferromagnetic", "kind_of_order_is_decided_in_this_method": true, "net_moment_μB_per_formula_unit": 5.0, "magnetisation_T": 0.66, "site_moments_μB": {"Pu": 4.26}, "with_spin_orbit": {"sizes_of_spin_moments_μB": {"Pu": 4.11}, "net_spin_moment_μB_per_formula_unit": 4.87}, "without_it_on_the_same_k_points": {"sizes_of_spin_moments_μB": {"Pu": 4.26}, "net_spin_moment_μB_per_formula_unit": 5.0}, "list_of_orders": [{"order": "parallel spins", "energy_meV_per_magnetic_atom": 0}, {"order": "spins opposed in 1/4 of the Pu–Pu pairs at 3.86 Å, half at 6.18 Å and half at 7.12 Å", "energy_meV_per_magnetic_atom": 9.8}, {"order": "spins opposed in 1/4 of the Pu–Pu pairs at 3.86 Å, half at 6.18 Å and 3/4 at 7.12 Å", "energy_meV_per_magnetic_atom": 10.7}, {"order": "spins opposed in half of the Pu–Pu pairs at 3.86 Å, all at 6.18 Å and half at 7.12 Å", "energy_meV_per_magnetic_atom": 18.8}, {"order": "spins opposed in all of the Pu–Pu pairs at 3.86 Å, none at 6.18 Å and all at 7.12 Å", "energy_meV_per_magnetic_atom": 48}]}, "ground_state": {"method": "r²SCAN", "program": "dft", "energy_above_hull_meV_per_atom": 13}, "notes_on_the_results": {"notes": ["By their coarse meshes of k-points, the list's energies can be several meV off.", "This is the lowest state found from nine collinear starts. The list's distances and energies, per Pu, are from rougher runs with fewer k-points, on the structure relaxed from parallel spins. With the full k-points, and relaxed only where that promised a gain, the best other state of short period (spins opposed in 1/4 of the pairs at 3.86 Å, half at 6.18 Å and 3/4 at 7.12 Å) lies 10.7 meV per Pu higher. An order that turns over less often, as with two layers up and two down, or unevenly, as with one spin in four, lies closer to parallel spins, at +9.8 meV per Pu in the rougher runs, but isn't counted as the best other state. The list leaves out further states, from +19.1 up."]}}